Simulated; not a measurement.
{"formula": "AgScP2O7", "space_group": "P2_1/c", "property": "lattice thermal conductivity", "of": {"temperature_K": 300}, "method": {"name": "the phonons' Boltzmann equation with three-phonon, four-phonon and isotope scattering, and wave-like tunnelling between branches, on forces from r²SCAN", "program": "The DFT code, and phono3py 4.13, with our own scripts for the force constants, the four-phonon rates and the isotopes' scattering", "known_error": "In our test of r²SCAN near 300 K on 7 crystals with such strongly damped phonons, it was typically a factor of 1.4 from the measured value, and mostly too low. Our first tests had four-phonon rates from the quartic constants alone. With this record's method, on r²SCAN's or r²SCAN+rVV10's forces from the DFT code, 68 crystals' conductivities near 300 K lay a median of 12% above their measured values, and missed them by a factor of 1.3 on average. Most of those have no molecular ion."}, "notes": ["The crystal is taken as perfectly ordered, and any mixing of its elements on one kind of site, as in a solid solution, would usually lower the conductivity, and greatly if their masses differ widely.", "The conductivity is a mean over directions, for the perfect lattice as it is at 0 K, whether or not that survives to this temperature.", "The force constants were fitted to the forces in 70 randomly displaced supercells, with Born charges found by perturbation theory with r²SCAN.", "The strongest bonds set the cubic forces' share, which says little of a loosely held atom.", "The carriers' medians are weighted by the heat that each mode carries, and that of the free path needn't be the product of the other two. These medians follow whichever modes still carry the heat, so more scattering can raise them.", "Branches are counted from the lowest at each wavevector.", "The phonons' mesh has 125 wavevectors, and a listed mode's share of the heat is that of all its equivalent wavevectors together. The modes nearest Γ also stand for the longer waves that the mesh misses, so their shares, and those of the lowest frequencies, depend on the mesh. The four-phonon rates are sampled at random, so the lifetime and share of a mode that is scattered mostly that way can be far off.", "Tunnelling between branches is in the conductivity, and is left out of the shares of the heat and of the medians.", "Wavevectors q are in the reciprocal axes of the conventional cell.", "The remaining notes are on the crystal's structure and ground state.", "r²SCAN puts Cu's and Ag's filled d levels too high, so such a compound's gap is typically 0.8 to 1.5 eV too narrow, and can close."], "caution": "Some of these results are doubtful; see the notes after them.", "structure": {"cell": {"a": 7.446, "b": 8.224, "c": 9.851, "beta": 111.59}, "sites": [["Ag", "4e", 0.2043, 0.0249, 0.1886], ["Sc", "4e", 0.2405, 0.0081, 0.7462], ["P", "4e", 0.1772, 0.7108, 0.9515], ["P", "4e", 0.4231, 0.2462, 0.0409], ["O", "4e", 0.0421, 0.5881, 0.8491], ["O", "4e", 0.1372, 0.6148, 0.3945], ["O", "4e", 0.1918, 0.6994, 0.1085], ["O", "4e", 0.3161, 0.1354, 0.6001], ["O", "4e", 0.3164, 0.2113, 0.8805], ["O", "4e", 0.3815, 0.6592, 0.9428], ["O", "4e", 0.482, 0.0923, 0.1344]], "relaxed_in": "r²SCAN", "starting_structure": "a guess, made by putting other elements into another crystal's structure, and relaxing or resizing it with learned potentials"}, "values": {"conductivity_W_per_m_K": 1.0, "conductivity_by_axis_W_per_m_K": {"a": 0.98, "b": 0.91, "c": 1.1}, "principal_conductivities_W_per_m_K": [0.91, 0.95, 1.1], "isotopically_pure_conductivity_W_per_m_K": 1.0, "conductivity_in_100_nm_grains_W_per_m_K": 0.99, "conductivity_by_axis_within_one_100_nm_grain_W_per_m_K": {"a": 0.98, "b": 0.9, "c": 1.1}, "frequency_below_which_heat_is_carried_in_100_nm_grains_cm-1": {"50%": 157, "90%": 479}, "percent_of_heat_by_the_lowest_three_branches_in_100_nm_grains": 2, "lattice_thermal_diffusivity_mm2_per_s": 0.46, "isochoric_heat_capacity_MJ_per_m3_K": 2.17, "heat_carriers": {"median_free_path_nm": 1.1, "median_speed_km_per_s": 1.3, "median_lifetime_ps": 0.8, "percent_of_heat_capacity_that_carries_half_the_heat": 10}, "frequency_below_which_heat_is_carried_cm-1": {"50%": 156, "90%": 477}, "percent_of_heat_by_frequency_cm-1": {"0 to 100": 29, "100 to 200": 29, "200 to 300": 20, "300 to 400": 9, "400 to 500": 2, "500 to 600": 5, "600 to 700": 1, "over 700": 4}, "percent_of_heat_by_branch": {"1": 1, "2": 0, "3": 0, "4": 0, "5": 4, "6": 3, "7 to 132": 91}, "modes_that_carry_the_most_heat": [{"branch": 9, "at": "q = (1/5, 0, −1/5)", "equivalent_wavevectors": 2, "frequency_cm-1": 60, "speed_km_per_s": 4.6, "lifetime_ps": 1.3, "percent_of_heat": 1.4}, {"branch": 1, "at": "q = (0, 0, 1/5)", "equivalent_wavevectors": 2, "frequency_cm-1": 20, "speed_km_per_s": 2.7, "lifetime_ps": 3.4, "percent_of_heat": 1.0}, {"branch": 6, "at": "q = (1/5, 1/5, 0)", "equivalent_wavevectors": 4, "frequency_cm-1": 49, "speed_km_per_s": 2.5, "lifetime_ps": 1.3, "percent_of_heat": 0.7}, {"branch": 10, "at": "q = (1/5, 1/5, −2/5)", "equivalent_wavevectors": 4, "frequency_cm-1": 69, "speed_km_per_s": 2.2, "lifetime_ps": 2.1, "percent_of_heat": 0.6}, {"branch": 5, "at": "q = (0, 1/5, 2/5)", "equivalent_wavevectors": 4, "frequency_cm-1": 44, "speed_km_per_s": 1.9, "lifetime_ps": 2.7, "percent_of_heat": 0.6}, {"branch": 7, "at": "q = (0, 0, 1/5)", "equivalent_wavevectors": 2, "frequency_cm-1": 47, "speed_km_per_s": 3.3, "lifetime_ps": 1.2, "percent_of_heat": 0.5}, {"branch": 8, "at": "q = (1/5, 0, 0)", "equivalent_wavevectors": 2, "frequency_cm-1": 54, "speed_km_per_s": 2.4, "lifetime_ps": 1.7, "percent_of_heat": 0.5}, {"branch": 5, "at": "q = (1/5, 2/5, −1/5)", "equivalent_wavevectors": 4, "frequency_cm-1": 49, "speed_km_per_s": 2.0, "lifetime_ps": 1.9, "percent_of_heat": 0.5}], "heat_capacity_weighted_anharmonic_linewidth_percent_of_frequency": 7.6, "that_linewidth_without_four_phonon_scattering_percent": 3.2, "cubic_forces_at_classical_thermal_displacements_percent_of_harmonic": 14, "four_phonon_percent_of_heat_carrying_phonons_scattering": 18, "tunnelling_percent_of_conductivity": 54}, "ground_state": {"method": "r²SCAN", "program": "dft", "energy_above_hull_meV_per_atom": 0, "magnetic_order": "none"}, "notes_on_the_results": {"notes": ["The isotopes' scattering is by Tamura's formula, with each atom's density of modes from our own sum over 7,575 wavevectors, in place of phono3py's widths.", "The four-phonon rates are our own sum of the golden rule. Beside the quartic constants, their amplitude has the cubic ones in second order, which cancel much of the quartic term where stiff bonds swing. Here four-phonon scattering still gives much of the mean linewidth. Small errors in the fitted constants can spoil that cancellation, so the linewidth may be too high, and the conductivity too low.", "Resonances, which the three-phonon rates already count, are subtracted from the four-phonon ones, and a rate that then falls below zero is set to zero.", "The direction of the lowest principal value lies along b.", "The conductivity would be 18% higher without four-phonon scattering, and unchanged in the relaxation-time approximation.", "The grains' walls are taken to scatter every phonon. The conductivity in grains includes 0.54 W/(m K) of tunnelling, which was calculated again with the walls' scattering added to the modes' widths. The values by axis within one grain include tunnelling.", "Tunnelling isn't calculated again for the mean values without four-phonon scattering and with one isotope of each element, but is held at 0.54 W/(m K).", "By the fitted force constants, the lowest optical mode at Γ is 29 cm⁻¹, with 81% of its kinetic energy on Ag; and the lowest mode of the waves that double the cell, at q = (1/2, 0, 0), is 27 cm⁻¹, with 98% of its kinetic energy on Ag. Under 40 cm⁻¹ the fit can be off by tens of cm⁻¹, and can hide a weak instability. A mode can be low because its atoms are heavy, so these shares needn't show which atom is held most loosely.", "At 300 K its phonons are strongly damped. Heat then also shifts their frequencies, which is left out, and can change the value by a third or more.", "A separate calculation of its harmonic spectrum, by frozen waves, found no imaginary mode at its own wavevectors."]}, "run_times": {"this_property": ["Drawing of randomly displaced supercells: 5 s on 4 vCPUs (AMD EPYC).", "r²SCAN single point, 74 runs: from 13 s (176 atoms, 2 k-points) to 2.2 min (220 atoms, 4 k-points) on 16 vCPUs, summing to 57 min.", "r²SCAN DFPT permittivity and Born charges with their ground state (44 atoms, 3×3×3 k-mesh, further k-points of its own for the field's response): 56 s on 16 vCPUs (AMD EPYC).", "phono3py and our own script, phonon Boltzmann transport with three-phonon scattering and randomly sampled four-phonon processes, after a fit of force constants to given forces (44 atoms, 125 three-phonon q-points): 23 min on 16 vCPUs (AMD EPYC).", "Together these used 22 vCPU-hours."]}}